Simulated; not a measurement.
{"formula": "NaCoAsO4", "space_group": "R-3", "property": "refractive index and optical absorption", "method": {"name": "r²SCAN+U by independent particles, moved to HSE06's gap, without excitons, local fields, phonons or spin–orbit coupling", "program": "dft", "known_error": "We have no test on magnets, and in our tests on 54 other crystals with direct gaps over 1.2 eV, it missed the refractive index measured below the gap by 3% on average."}, "notes": ["In a magnet one shift for all transitions is crude, and those within an ion's own shell, which colour many such crystals, are missing.", "The onsets share the error of HSE06's gap. In our tests on 44 magnetic insulators of 3d metals, HSE06 missed the measured gap, mostly an edge of absorption, by 0.7 eV on average, and was usually too wide.", "The remaining notes are on the crystal's structure and ground state.", "In our tests on oxides, the gap in r²SCAN with a U missed measured ones by 0.5 eV on average, and was about as often too wide as too narrow.", "r²SCAN+U can choose the wrong magnetic order, or give one to a crystal that really has none."], "caution": "Some of these results are doubtful; see the notes after them.", "values": {"refractive_index_at_long_wavelengths": 1.71, "electronic_permittivity": 2.94, "refractive_index_at_589_nm": 1.74, "refractive_index_at_589_nm_by_polarisation": {"across c": 1.75, "along c": 1.73}, "birefringence_at_long_wavelengths": 0.021, "birefringence_at_589_nm": 0.024, "abbe_number": 36, "onset_of_direct_absorption_at_1_per_μm_eV": 4.14, "onset_above_band_gap_eV": 0.5, "onset_of_direct_absorption_at_10_per_μm_eV": 5.53, "direct_absorption_at_589_nm_per_μm": 0, "efficiency_of_an_ideal_solar_cell_0.5_μm_thick_by_direct_absorption_percent": 0.0}, "structure": {"cell": {"a": 5.012, "c": 26.42}, "sites": [["Na", "6c", 0, 0, 0.2131], ["Co", "6c", 0, 0, 0.3371], ["As", "6c", 0, 0, 0.067], ["O", "6c", 0, 0, 0.1295], ["O", "18f", -0.0032, 0.3461, 0.3796]], "relaxed_in": "r²SCAN+U (U = 2.3 eV on Co)", "starting_structure": "a calculated one from the Open Quantum Materials Database"}, "ground_state": {"method": "r²SCAN+U", "program": "dft", "energy_above_hull_meV_per_atom": 0, "magnetic_order": "ferromagnetic", "kind_of_order_is_decided_in_this_method": false}, "notes_on_the_results": {"notes": ["Every transition is moved up by 0.77 eV, which makes the least direct gap 4.05 eV, as in HSE06. The band gap in HSE06 is 3.64 eV, and without a phonon or the flip of a spin nothing is absorbed between the two.", "The transition across r²SCAN+U's least direct gap, at Γ, is weak: its Kane energy 2|p|²/m is 0.03 eV, as a mean over polarisations (0.04 across c and 0.00 along c). That is summed over the 2 transitions within about 0.03 eV of the lowest. The first transition at that point whose mean Kane energy is 1 eV or more lies 1.53 eV higher.", "Some polarisation reaches 1 per μm at 4.14 eV, but from 4.27 to 4.63 eV none does, and only at 4.67 eV do they all. By axis, it is first reached at 4.14 eV across c and 4.67 eV along c. In between, the strongest absorption falls back to 0.68 per μm, at 4.32 eV.", "Up to 11 eV, the mean ε₂, smoothed by 0.1 eV, has peaks of 2.7 at 6.9 eV, 2.3 at 7.9 eV, 2.0 at 8.5 eV and 2.5 at 9.3 eV.", "A weaker band lies below the main absorption, and the onset at 1 per μm may be either's.", "The remaining notes are on the crystal's structure and ground state.", "The magnetic order is undecided, since the lowest states are too close to rank with confidence.", "The gap depends on the order: in r²SCAN+U and on the same k-points, another state, with opposed spins and no net moment, has a gap that is 0.16 eV wider."]}, "run_times": {"this_property": ["HSE06 single point with band energies (14 atoms, 32 k-points, bands at 2 k-points, spin-polarised): 26 s on 16 vCPUs (Intel Xeon).", "r²SCAN+U single point with independent-particle optics (14 atoms, 256 k-points, 120 bands, k·p interpolation between the k-points, spin-polarised): 43 s on 16 vCPUs (Intel Xeon).", "r²SCAN+U single point with independent-particle optics (14 atoms, 256 k-points, 1 k-point for the optics, 33 empty bands, spin-polarised): 38 s on 16 vCPUs (Intel Xeon).", "Together these used 29 vCPU-minutes."]}}